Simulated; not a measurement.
{"formula": "Sr3CoTa2O9", "space_group": "P-3m1", "property": "relaxed structure and formation energy", "method": {"name": "r²SCAN+U (U = 2.3 eV on Co)", "program": "dft", "known_error": "On oxides and halides with a U in our tests, it missed measured formation enthalpies by 0.03 eV per atom and volumes by 1% on average. Its competing phases and elements may have used any of our builds. Put on one zero, their energies agreed within 0.13 meV per atom in nine of ten, but about one magnetic run in fifty ended in another state."}, "notes": ["A learned potential took the relaxation's first steps, and DFT finished it. No distortion of lower symmetry was looked for, except any that an order of spins or orbitals brings, so the crystal may be unstable against one.", "The values with spin–orbit coupling rest on a further run, with no atom moved and the spins started along c. All the others leave it out.", "The hull is built from a list of measured and predicted phases of these elements, in the same method. Most of those were relaxed by a learned potential and then loosely by DFT, which in a few left the potential's cell as it was.", "The energies of the metals with a U, and of O₂, F₂ and Cl₂, each have a shift that is fitted to measured formation enthalpies.", "A label such as Sr1 counts that element's sites, in the structure's order.", "The formation energy is relative to fcc Sr (ferromagnetic in r²SCAN, unlike the real metal; the moments lower that metal by about 8 meV per Sr atom), Co's fitted energy, bcc Ta and O₂'s fitted energy.", "Our list of phases has no other structure of this formula, so none was compared.", "Its gap is called direct or indirect in the zone of the magnetic cell, which is twice as large as the crystal's primitive cell and folds its bands.", "In our tests on oxides, the gap in r²SCAN with a U missed measured ones by 0.5 eV on average, and was about as often too wide as too narrow.", "r²SCAN+U can choose the wrong magnetic order, or give one to a crystal that really has none."], "caution": "Some of these results are doubtful; see the notes after them.", "structure": {"cell": {"a": 5.663, "c": 6.984}, "sites": [["Sr", "1a", 0, 0, 0], ["Sr", "2d", "1/3", "2/3", 0.3406], ["Co", "1b", 0, 0, 0.5], ["Ta", "2d", "1/3", "2/3", 0.8229], ["O", "3e", 0.5, 0, 0], ["O", "6i", 0.17, 0.83, 0.6735]], "relaxed_in": "r²SCAN+U (U = 2.3 eV on Co)", "before_relaxation": {"source": "a calculated one, made by putting other elements into a structure from the Materials Project or the Crystallography Open Database and relaxing it with the learned potential PET-OMat", "space_group": "P-3m1", "cell": {"a": 5.713, "c": 7.025}, "sites": [["Sr", "1a", 0, 0, 0], ["Sr", "2d", "1/3", "2/3", 0.3406], ["Co", "1b", 0, 0, 0.5], ["Ta", "2d", "1/3", "2/3", 0.8228], ["O", "3e", 0.5, 0, 0], ["O", "6i", 0.1696, 0.8304, 0.6731]]}}, "values": {"formation_energy_eV_per_atom": -3.139, "energy_above_hull_meV_per_atom": 0, "band_gap_eV": 2.59, "gap_is_direct": false, "least_direct_gap_eV": 2.75, "density_g_per_cm3": 7.08, "volume_Å3_per_atom": 12.93, "magnetic_order": "antiferromagnetic", "kind_of_order_is_decided_in_this_method": true, "net_moment_μB_per_formula_unit": 0.0, "formation_energy_with_spin_orbit_eV_per_atom": -3.138, "band_gap_with_spin_orbit_eV": 2.57, "dimensions_of_bonding": 3, "is_polar": false, "nearest_neighbours_Å": {"Ta–O": 1.91, "Co–O": 2.06, "Sr–O": 2.82}, "neighbours": {"Sr1": "12 O at 2.83 Å [SrO₁₂ cuboctahedron]", "Sr2": "12 O (3 at 2.82, 6 at 2.83 and 3 at 2.89 Å) [SrO₁₂ cuboctahedron]", "Co": "6 O at 2.06 Å [CoO₆ octahedron]", "Ta": "6 O (3 at 1.91 and 3 at 2.05 Å) [TaO₆ octahedron]", "O1": "2 Ta at 2.05 Å (180° apart) and 4 Sr (2 at 2.83 and 2 at 2.89 Å)", "O2": "1 Ta at 1.91 Å, 1 Co at 2.06 Å (Ta–O–Co 177°) and 4 Sr (1 at 2.82 and 3 at 2.83 Å)"}, "shortest_distances_of_other_pairs_Å": {"Sr–Ta": 3.37, "Sr–Co": 3.45, "Sr–Sr": 3.96, "Co–Ta": 3.97}, "lowest_mixture_of_other_formulas": [{"formula": "Sr5Ta4O15", "space_group": "P-3c1", "share_of_atoms": 0.533, "formation_energy_eV_per_atom": -3.421, "structure_is_from": "the Materials Project"}, {"formula": "Sr4Ta2O9", "space_group": "P2_1/c", "share_of_atoms": 0.333, "formation_energy_eV_per_atom": -3.365, "structure_is_from": "Alexandria"}, {"formula": "CoO", "space_group": "P6_3mc", "share_of_atoms": 0.133, "formation_energy_eV_per_atom": -1.233, "structure_is_from": "the Materials Project"}], "energy_above_that_mixture_meV_per_atom": -29}, "notes_on_the_results": {"notes": ["The lowest orders that were compared lie within 1 meV per magnetic atom of each other, so in this method the crystal would order only below about 10 K, if at all, unless other pairs of spins couple more strongly.", "Through its 12 O, Sr1 shares faces with 6 Sr, 2 Co and 6 Ta, and corners with 12 Sr. Through its 12 O, Sr2 shares faces with 6 Sr, 3 Co and 5 Ta, and corners with 12 Sr. Through its 6 O, Co shares faces with 8 Sr, and corners with 6 Ta. Through its 6 O, Ta shares faces with 8 Sr, and corners with 3 Co and 3 Ta (Ta–O–Ta 180°).", "The CoO in the mixture lies 4 meV per atom below its usual form, which is in space group Fm-3m (COD 1533087).", "Occupations of the d shells' natural orbitals, out of 1 for each spin, with U = 2.3 eV on Co: Co, majority 1.00, 0.99 × 4 and minority 0.98 × 2, 0.12 × 2, 0.05.", "The electrons with a U may settle in several states, and this is the lowest that a search found in this cell."]}, "run_times": {"relaxation_and_ground_state": ["The learned potential PET-OMat, first guess at the structure, which DFT may not use (15 atoms): 8 s on 4 vCPUs (AMD EPYC).", "r²SCAN+U single point, 8 runs: from 7 s (15 atoms, 4×4×4 k-mesh, light settings) to 29 s (30 atoms, 32 k-points, spin-polarised, light settings) on 4 vCPUs (AMD EPYC), summing to 2.0 min.", "r²SCAN+U single point, 5 runs (spin-polarised): from 11 s (15 atoms, 243 k-points) to 28 s (30 atoms, 144 k-points) on 16 vCPUs (AMD EPYC), summing to 80 s.", "r²SCAN+U search for the lowest filling of the orbitals, 2 runs (spin-polarised, light settings): 15 s (30 atoms, 8 k-points) and 36 s (15 atoms, 18 k-points) on 4 vCPUs (AMD EPYC).", "r²SCAN+U relaxation (15 atoms, 4×4×4 k-mesh, spin-polarised, 6 steps): 13 s on 16 vCPUs (AMD EPYC).", "r²SCAN+U single point with band energies, 3 runs (30 atoms, spin-polarised): from 16 s (18 k-points, bands at 13 k-points) to 57 s (144 k-points, bands at 68 k-points) on 16 vCPUs (AMD EPYC), summing to 2.0 min.", "r²SCAN+U+SOC single point with band energies (30 atoms, 18 k-points, bands at 13 k-points): 3.1 min on 16 vCPUs (AMD EPYC).", "Together these used 2.0 vCPU-hours."]}}